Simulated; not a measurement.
{"formula": "Y4In5S13", "space_group": "Pbam", "property": "Bader charges", "method": {"name": "r²SCAN, with Bader's analysis of the density", "program": "our DFT code", "known_error": "In our tests on over 100 crystals, our DFT code's and VASP's mean charges of an element differed by 0.01 e in the median, and by about 0.3 e at most, in perchlorates, where our DFT code's match a calculation with all the electrons."}, "notes": ["Sites are numbered by element in the order of the structure's list, and are given only where an element's atoms differ by 0.05 e or more.", "A Bader charge is not an oxidation state: in a salt it's usually smaller, and in an alloy it also counts how the atoms share the space.", "Our own script averages the atoms' charges, and gives any maximum of the density on a bond between two like atoms of a non-metal or metalloid to those atoms.", "Electrons between the atoms, as in an electride, count as an atom's unless the density has a maximum there."], "values": {"mean_charges_e": {"Y": 2.04, "In": 1.37, "S": -1.15}, "charges_of_unlike_sites_e": {"In1": 1.42, "In2": 1.35, "In3": 1.35, "S1": -1.06, "S2": -1.07, "S3": -1.05, "S4": -1.07, "S5": -1.36, "S6": -1.3, "S7": -1.12}, "mean_basin_volumes_Å3": {"Y": 15.0, "In": 16.5, "S": 26.7}}, "structure": {"cell": {"a": 11.933, "b": 21.37, "c": 3.845}, "sites": [["Y", "4g", 0.0209, 0.3249, 0], ["Y", "4g", 0.1838, 0.1601, 0], ["In", "2a", 0, 0, 0], ["In", "4h", 0.153, 0.5084, 0.5], ["In", "4h", 0.1585, 0.8344, 0.5], ["S", "2c", 0, 0.5, 0], ["S", "4g", 0.1599, 0.7624, 0], ["S", "4g", 0.2043, 0.0266, 0], ["S", "4h", 0, 0.0903, 0.5], ["S", "4h", 0.0904, 0.2366, 0.5], ["S", "4h", 0.1438, 0.6357, 0.5], ["S", "4h", 0.1553, 0.3858, 0.5]], "relaxed_in": "r²SCAN", "starting_structure": "a calculated one from the Open Quantum Materials Database"}, "ground_state": {"method": "r²SCAN", "program": "our DFT code", "energy_above_hull_meV_per_atom": 54, "magnetic_order": "none"}, "notes_on_the_results": {"notes": ["The remaining notes are on the crystal's structure and ground state.", "The ground state's Fermi level lies about 0.7 eV above a gap of about 1.0 eV, with 2 electrons between them for every 44 atoms."]}, "run_times": {"this_property": ["Our DFT code, r²SCAN single point with Bader charges (44 atoms, 108 k-points): 78 s on 16 vCPUs (Intel Xeon)."]}}